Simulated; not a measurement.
{"formula": "Cs3(BH4)(B12H12)", "space_group": "P23", "property": "band gap", "method": {"name": "HSE06, without phonons or spin–orbit coupling, but for the values that name the coupling", "program": "dft"}, "structure": {"cell": {"a": 7.804}, "sites": [["Cs", "3c", 0, 0.5, 0.5], ["B", "1b", 0.5, 0.5, 0.5], ["B", "12j", 0, 0.1132, 0.184], ["H", "4e", 0.4089, 0.4089, 0.4089], ["H", "12j", 0, 0.1893, 0.3166]], "relaxed_in": "r²SCAN", "starting_structure": "a calculated one from the Materials Cloud three-dimensional crystals database, as copied in the data set Massive Atomic Diversity"}, "values": {"band_gap_eV": 6.15, "gap_type": "direct", "valence_top_at": "Γ", "conduction_bottom_at": "Γ", "least_direct_gap_eV": 6.15, "band_gap_with_spin_orbit_eV": 6.15}, "ground_state": {"method": "r²SCAN", "program": "dft", "energy_above_hull_meV_per_atom": 33, "band_gap_eV": 5.57, "magnetic_order": "none"}, "notes_on_the_results": {"notes": ["Spin–orbit coupling doesn't change the gap in r²SCAN on this structure, and so is taken not to change HSE06's."], "on_the_method": {"known_error": "In our tests on 19 crystals other than halides to which it gave over 6 eV, HSE06 missed the measured gap, mostly an edge of absorption, by 0.65 eV on average, and was usually too narrow."}}, "run_times": {"this_property": ["HSE06 single point with band energies (32 atoms, 3×3×3 k-mesh, bands at 3 k-points): 35 s on 16 vCPUs (AMD EPYC).", "r²SCAN+SOC single point with band energies (32 atoms, 3×3×3 k-mesh, with a search for the band edges over many further k-points): 48 s on 16 vCPUs (AMD EPYC).", "Together these used 22 vCPU-minutes.", "Of these, the runs added for a study of the band edges with spin–orbit coupling (methods run: r²SCAN+SOC) used 13 vCPU-minutes.", "A calculation may also rest on runs that weren't added for it."]}}